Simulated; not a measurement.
{"formula": "Mo2Si", "space_group": "I4/mcm", "property": "surface energy and work function", "of": {"face": "(1 1 0)", "terminations": ["2 Mo, with Mo at 1.32 Å beneath it as cut", "Mo, with 2 Si at 0.77 Å beneath it as cut"]}, "method": {"name": "r²SCAN on a slab", "program": "dft", "known_error": "In our r²SCAN tests, work functions were 0.2 eV too low on average and up to 0.7 (37 faces of 16 crystals), and five elements' mean surface energies within 21% of measurement; compounds' are untested."}, "notes": ["The surface stress is rough: in our test on one face of a metal, it went from 0.8 to 1.9 N/m with the mesh and the thickness.", "The cut breaks 43.6 Mo–Mo (2.65 to 3.16 Å) and 19.4 Mo–Si (2.55 Å) bonds per nm², for the two new faces together.", "The slab's two sides differ, so its energy and stress are their means, and any pair of numbers is in the order of the terminations.", "The slab is bare and stoichiometric. A learned potential (PET-OMat) chose its cut and starting positions, from which r²SCAN relaxed it, with its middle held. A reconstruction may have been missed, and no other thickness was tried."], "values": {"mean_surface_energy_J_per_m2": 2.83, "work_function_eV": [4.33, 4.13], "mean_tensile_surface_stress_averaged_over_directions_N_per_m": 0.2, "outer_atoms_move_out_from_slab_middle_A": [{"Mo": -0.18}, {"Mo": -0.49}]}, "structure": {"cell": {"a": 5.93, "c": 4.922}, "sites": [["Mo", "8h", 0.1578, 0.6578, 0], ["Si", "4a", 0, 0, 0.25]], "relaxed_in": "r²SCAN", "starting_structure": "a calculated one from the Alexandria database", "slab": {"atoms": 24, "thickness_A": 16.8, "surface_cell": {"a": 4.86, "b": 4.86, "gamma": 119.2}}}, "ground_state": {"method": "r²SCAN", "program": "dft", "energy_above_hull_meV_per_atom": 61, "magnetic_order": "none"}, "notes_on_the_results": {"notes": ["Another cut of this face gives 2.9 J/m², as the mean of its two sides."]}, "run_times": {"this_property": ["The learned potential PET-OMat, first guess at the structure, which DFT may not use (6 atoms): 9 s on 4 vCPUs (AMD EPYC).", "The learned potential PET-OMat, screening and relaxations of candidate slabs, 4 runs (at most 112 atoms): from 32 s (1 face) to 2.2 min (13 faces) on 16 vCPUs (AMD EPYC), summing to 3.9 min.", "r²SCAN relaxation in a fixed cell (24 atoms, 64 k-points, cell with vacuum, 6 steps): 4 s on one H100 GPU.", "r²SCAN relaxation in a fixed cell, 3 runs (cell with vacuum): from 16 s (30 atoms, 56 k-points, 5 steps) to 59 s (48 atoms, 40 k-points, 7 steps) on 16 vCPUs, summing to 1.8 min.", "r²SCAN single point, 4 runs: from 21 s (6 atoms, 2,304 k-points) to 4.4 min (24 atoms, 144 k-points, cell with vacuum) on 4 vCPUs, summing to 5.6 min.", "r²SCAN single point, 4 runs: from 20 s (24 atoms, 144 k-points, cell with vacuum) to 53 s (48 atoms, 77 k-points, cell with vacuum) on 16 vCPUs, summing to 2.4 min.", "Together these used 2.5 vCPU-hours and 4 s of an H100.", "These runs were for 4 cuts of its faces together."]}}